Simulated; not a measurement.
{"formula": "GeAs2", "space_group": "Pbam", "property": "refractive index and optical absorption", "method": {"name": "r²SCAN+rVV10 by independent particles, moved to HSE06's gap, without excitons, local fields, phonons or spin–orbit coupling", "program": "dft", "known_error": "In our tests on 54 crystals with direct gaps over 1.2 eV, it missed the refractive index measured below the gap by 3% on average, while Abbe numbers were about a quarter too high, and absorption near the edge was often only half the measured."}, "notes": ["Local fields would lower the index and the absorption most for light polarised perpendicular to its layers. In our tests on four layered semiconductors, that index less the one within the layers was 0.2 to 0.6 too high, so a large birefringence may be half the real one, and a small one many times too small or of the wrong sign.", "The onsets share the error of HSE06's gap. In our tests on 150 semiconductors to which it gave 1 to 4 eV, HSE06 missed the measured gap by 0.3 eV on average, and was up to about 1 eV too narrow in ionic ones.", "Coordinates of k are in the reciprocal axes of the conventional cell."], "caution": "Some of these results are doubtful; see the notes after them.", "structure": {"cell": {"a": 10.318, "b": 14.992, "c": 3.724}, "sites": [["Ge", "4g", 0.0835, 0.141, 0], ["Ge", "4h", 0.1993, 0.7672, 0.5], ["As", "4g", 0.1528, 0.2957, 0], ["As", "4g", 0.226, 0.5423, 0], ["As", "4h", 0.0576, 0.8985, 0.5], ["As", "4h", 0.1029, 0.6132, 0.5]], "relaxed_in": "r²SCAN+rVV10", "starting_structure": "a calculated one from the Materials Project"}, "values": {"refractive_index_at_long_wavelengths": 3.58, "electronic_permittivity": 12.8, "refractive_index_at_589_nm": 4.22, "refractive_index_at_589_nm_by_polarisation": {"along a": 4.01, "along b": 4.22, "along c": 4.43}, "birefringence_at_long_wavelengths": 0.074, "birefringence_at_589_nm": 0.42, "abbe_number": null, "onset_of_direct_absorption_at_1_per_μm_eV": 1.47, "onset_above_band_gap_eV": 0.21, "onset_of_direct_absorption_at_10_per_μm_eV": 2.23, "direct_absorption_at_589_nm_per_μm": 9.2, "efficiency_of_an_ideal_solar_cell_0.5_μm_thick_by_direct_absorption_percent": 27.6}, "ground_state": {"method": "r²SCAN+rVV10", "program": "dft", "energy_above_hull_meV_per_atom": 0, "magnetic_order": "none"}, "notes_on_the_results": {"notes": ["Every transition is moved up by 0.31 eV, which makes the least direct gap 1.33 eV, as in HSE06. The band gap in HSE06 is 1.26 eV, and without phonons nothing is absorbed between the two.", "The transition across r²SCAN+rVV10's least direct gap, at a point near k = (0.48, 0, 0), is weak: its Kane energy 2|p|²/m is 0.85 eV, as a mean over polarisations (1.2 along a, 1.4 along b and 0.00 along c). Several states lie at each end, and the Kane energy is summed over those at one end. The first transition at that point whose mean Kane energy is 1 eV or more lies 0.38 eV higher.", "Some polarisation reaches 1 per μm at 1.42 eV, and at 1.73 eV all of them do, a spread of 0.30 eV. By axis, it is first reached at 1.46 eV along a, 1.42 eV along b and 1.73 eV along c.", "Up to 8 eV, the mean ε₂, smoothed, has peaks of 21 at 3.4 eV and 21 at 4.4 eV.", "Light of 589 nm lies above the direct gap, so the index there is the real part of a complex one, which we haven't tested and which can change fast with the wavelength. The mean index rises by 0.4743 from 656 to 486 nm, for an Abbe number of 6.8, which doesn't count, since the crystal absorbs at or near those wavelengths.", "Sunlight (AM1.5G) offers 37.1 mA/cm² above the band gap of 1.26 eV, of which a film 500 nm thick on a mirror, with no reflection at its front, absorbs 31.3 by direct transitions. With only the radiative loss of a perfect absorber with that gap, a film's efficiency would be 27.6%.", "The remaining notes are on the crystal's structure and ground state.", "At its size, the gap in r²SCAN+rVV10 is typically 20 to 40% too narrow, by our tests, and can be under half the real one."]}, "run_times": {"this_property": ["HSE06 single point with band energies (24 atoms, 32 k-points, bands at 6 k-points): 76 s on 32 vCPUs (AMD EPYC).", "r²SCAN+rVV10 single point with independent-particle optics (24 atoms, 32 k-points, 106 empty bands): 9.2 min on 16 vCPUs (AMD EPYC).", "r²SCAN+rVV10 single point with independent-particle optics (24 atoms, 32 k-points, 1 k-point for the optics, 36 empty bands): 84 s on 4 vCPUs (AMD EPYC).", "Together these used 3.2 vCPU-hours."]}}